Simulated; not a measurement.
{"formula": "SrCa2Ag4", "space_group": "Immm", "property": "relaxed structure and formation energy", "method": {"name": "r²SCAN", "program": "dft", "known_error": "On alloys and other crystals with few anions or none in our tests, it missed measured formation enthalpies by 0.05 eV per atom and volumes by 1.5% on average. Its competing phases and elements may have used one too. Put on one zero, their energies agreed within 0.13 meV per atom in nine of ten, but about one magnetic run in fifty ended in another state."}, "notes": ["A learned potential took the relaxation's first steps, and DFT finished it. No distortion of lower symmetry was looked for, except any that an order of spins or orbitals brings, so the crystal may be unstable against one.", "The hull is built from a list of measured and predicted phases of these elements, in the same method. Most of those were relaxed by a learned potential and then loosely by DFT, which in a few left the potential's cell as it was.", "In our tests the cohesive energies of 22 transition metals missed by 0.4 eV per atom on average, and a compound carries its elements' errors in proportion.", "The states at the Fermi level are averaged over about 0.1 eV.", "A label such as Ag1 counts that element's sites, in the structure's order.", "The formation energy is relative to fcc Sr (ferromagnetic in r²SCAN, unlike the real metal; the moments lower it by about 8 meV per atom), fcc Ca and fcc Ag.", "Our list of phases has no other structure of this formula, so none was compared."], "structure": {"cell": {"a": 4.101, "b": 4.618, "c": 19.817}, "sites": [["Sr", "2a", 0, 0, 0], ["Ca", "4j", 0.5, 0, 0.3116], ["Ag", "4i", 0, 0, 0.4306], ["Ag", "4j", 0.5, 0, 0.1487]], "relaxed_in": "r²SCAN", "before_relaxation": {"source": "a calculated one from the Alexandria database", "space_group": "Immm", "cell": {"a": 4.028, "b": 4.702, "c": 20.11}, "sites": [["Sr", "2a", 0, 0, 0], ["Ca", "4j", 0.5, 0, 0.3107], ["Ag", "4i", 0, 0, 0.4304], ["Ag", "4j", 0.5, 0, 0.1499]]}}, "values": {"formation_energy_eV_per_atom": -0.288, "energy_above_hull_meV_per_atom": 10, "cohesive_energy_eV_per_atom": 2.78, "band_gap_eV": 0.0, "states_at_fermi_level_per_eV_per_atom": 0.44, "unenhanced_sommerfeld_coefficient_mJ_per_K2_per_mol_of_atoms": 1.05, "density_g_per_cm3": 5.3, "volume_Å3_per_atom": 26.81, "magnetic_order": "none", "dimensions_of_bonding": 3, "is_polar": false, "nearest_neighbours_Å": {"Ag–Ag": 2.75, "Ca–Ag": 3.13, "Sr–Ag": 3.38}, "neighbours": {"Sr": "12 Ag (8 at 3.38 and 4 at 3.59 Å)", "Ca": "7 Ag (2 at 3.13, 4 at 3.19 and 1 at 3.23 Å) and 4 Ca at 3.94 Å", "Ag1": "3 Ag (1 at 2.75 and 2 at 2.79 Å), 2 Ca at 3.13 Å and 4 Sr at 3.38 Å", "Ag2": "2 Ag at 2.79 Å (112° apart), 5 Ca (4 at 3.19 and 1 at 3.23 Å) and 2 Sr at 3.59 Å"}, "lowest_mixture_of_other_formulas": [{"formula": "CaAg", "space_group": "Pnma", "share_of_atoms": 0.571, "formation_energy_eV_per_atom": -0.308, "structure_is_by_analogy": true}, {"formula": "SrAg2", "space_group": "Imma", "share_of_atoms": 0.429, "formation_energy_eV_per_atom": -0.287, "structure_is_from": "the Materials Project"}], "energy_above_that_mixture_meV_per_atom": 10}, "notes_on_the_results": {"notes": ["The CaAg in the mixture lies 2 meV per atom below a measured form, which is in space group Cmcm (COD 1509163).", "The relaxed crystal is itself among the listed phases, one from Alexandria.", "No lower state came from starting with parallel spins."]}, "run_times": {"relaxation_and_ground_state": ["The learned potential PET-MAD, first guess at the structure, which DFT may not use (7 atoms): 12 s on 4 vCPUs (AMD EPYC).", "r²SCAN single point, 5 runs (7 atoms): from 11 s (240 k-points, light settings) to 23 s (480 k-points) on 4 vCPUs (AMD EPYC), summing to 82 s.", "r²SCAN relaxation, 2 runs (7 atoms): 9 s (200 k-points, 5 steps) and 10 s (480 k-points, 4 steps) on 16 vCPUs (AMD EPYC).", "r²SCAN single point with band energies (7 atoms, 240 k-points, bands at 239 k-points): 15 s on 16 vCPUs (AMD EPYC).", "Together these used 15 vCPU-minutes."]}}